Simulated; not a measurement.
{"material": "amorphous La₀.₆Al₀.₄O₁.₅ on monolayer MoS₂", "family": "amorphous insulators on monolayer channels", "design": {"channel": "MoS2", "host": "La", "guest": "Al", "share": 0.4, "nitrogen": 0}, "what": "one cell of amorphous La₀.₆Al₀.₄O₁.₅", "formula": "Al16La24O60", "method": "Quenched from the melt with the learned potential PET-MAD, which also gave the vibrations, and relaxed with its cell in r²SCAN (our DFT code). The gap with vibrations is from one snapshot, so its difference from the gap at rest is noisy. A gap is at Γ. It passes over one filled level for every 20 anions, and up to as many empty ones that are spread over fewer than ten atoms. The optical permittivity is from r²SCAN in VASP.", "check_against_measurements": {"summary": "This method failed its check, against 20 barriers for holes by photoemission on MoS₂ and WS₂ of one or more layers. A change of insulator was 1.31 eV off (root mean square), where 0.5 was allowed and predicting no change gives 1.28. The values were 1.0 eV off, and the worst, one each of TiO₂ and ZnO, 2.5 eV. Three changes of channel on silica were 0.95 eV off, against 0.57. Six conduction edges by internal photoemission were from 0.4 eV too low to 1.4 eV too high. These figures are from before hydrogen was tethered to the anions in the melt. The channel's gap, which the barrier for electrons subtracts, is unchecked, as are the density, the permittivity and the bonds.", "properties": {}}, "caveats": ["By our own rule, a cell is partly crystallised if its cations' strongest Bragg peak is over half a perfect crystal's. Glassy ones have 0.15 to 0.4 of it, and some lie between.", "The hybrid's gaps of these glasses can miss those of real films by about 2 eV either way. Silica's is 9.9 eV against a measured 8.9 (Afanas'ev and Stesmans, 2000)."], "quench_ps": 14.1, "partly_crystallised": false, "density_g_cm3": 5.048, "optical_permittivity_zz": 3.596, "gap_ev": {"r2scan": 4.144, "hse06": 5.16, "dielectric_dependent_pbe0": 6.144, "dielectric_dependent_pbe0_with_vibrations": 5.96}, "cations": {"Al": {"anions_around": 4.188, "median_bond_angstrom": 1.777}, "La": {"anions_around": 6.708, "median_bond_angstrom": 2.468}}, "largest_force_left_ev_angstrom": 0.054, "structure_from_learned_potential": {"lattice_angstrom": [[11.591, 0.0, 0.0], [0.0, 11.591, 0.0], [0.0, 0.0, 11.591]], "sites_fractional": [["O", 0.0872, 0.7854, 0.7721], ["Al", 0.705, 0.1796, 0.1394], ["La", 0.5435, 0.7268, 0.796], ["O", 0.0386, 0.9133, 0.3629], ["Al", 1.0, 0.7714, 0.317], ["O", 0.6506, 0.084, 0.2407], ["La", 0.3613, 0.5107, 0.8974], ["Al", 0.5884, 0.499, 0.6431], ["O", 0.3608, 0.0407, 0.3354], ["La", 0.186, 0.2214, 0.0798], ["La", 0.6906, 0.0488, 0.6241], ["O", 0.6654, 0.8498, 0.6935], ["O", 0.726, 0.5786, 0.3052], ["O", 0.7744, 0.4811, 0.9876], ["O", 0.7191, 0.2458, 0.5361], ["La", 0.9054, 0.3624, 0.0957], ["O", 0.4924, 0.4483, 0.2661], ["O", 0.0655, 0.2041, 0.9213], ["La", 0.0586, 0.6449, 0.6173], ["O", 0.0539, 0.2897, 0.2267], ["O", 0.6108, 0.1809, 0.7613], ["Al", 0.2435, 0.6572, 0.1746], ["O", 0.3533, 0.2341, 0.223], ["O", 0.3721, 0.9296, 0.5349], ["O", 0.8496, 0.1552, 0.1057], ["O", 0.3339, 0.0879, 0.0107], ["O", 0.4077, 0.9899, 0.8145], ["O", 0.7113, 0.3173, 0.2055], ["O", 0.5813, 0.0526, 0.458], ["La", 0.9854, 0.1164, 0.3046], ["La", 0.4392, 0.1946, 0.8615], ["La", 0.5994, 0.2749, 0.3964], ["O", 0.8666, 0.9998, 0.7338], ["O", 0.9273, 0.5269, 0.209], ["O", 0.8729, 0.7587, 0.611], ["O", 0.2857, 0.3593, 0.3771], ["La", 0.0566, 0.8747, 0.0764], ["O", 0.3691, 0.3923, 0.0659], ["Al", 0.3496, 0.9469, 0.9476], ["La", 0.0932, 0.3622, 0.8061], ["O", 0.6603, 0.7831, 0.4456], ["O", 0.8977, 0.9172, 0.9762], ["O", 0.5364, 0.4372, 0.5148], ["La", 0.8755, 0.8005, 0.8172], ["Al", 0.3524, 0.3999, 0.2269], ["O", 0.4642, 0.5332, 0.7229], ["La", 0.7228, 0.9103, 0.3172], ["La", 0.5567, 0.6228, 0.3729], ["Al", 0.0786, 0.5789, 0.9734], ["O", 0.1522, 0.812, 0.5419], ["La", 0.58, 0.4167, 0.0803], ["La", 0.2421, 0.875, 0.3808], ["O", 0.1675, 0.1494, 0.4109], ["Al", 0.7213, 0.7583, 0.5823], ["O", 0.1343, 0.7405, 0.2444], ["O", 0.2009, 0.5414, 0.523], ["La", 0.3287, 0.4051, 0.5802], ["La", 0.4651, 0.0608, 0.1619], ["O", 0.736, 0.6584, 0.8519], ["O", 0.3736, 0.727, 0.2114], ["O", 0.1561, 0.5767, 0.8363], ["O", 0.2144, 0.8798, 0.9356], ["La", 0.2588, 0.9137, 0.6955], ["Al", 0.6716, 0.3083, 0.8148], ["O", 0.8181, 0.9838, 0.466], ["O", 0.3987, 0.1974, 0.4917], ["Al", 0.435, 0.0483, 0.4709], ["O", 0.9271, 0.5011, 0.7552], ["La", 0.8945, 0.1058, 0.905], ["Al", 0.795, 0.5161, 0.8344], ["La", 0.106, 0.4508, 0.3568], ["Al", 0.303, 0.2018, 0.3664], ["Al", 0.1125, 0.1795, 0.5509], ["Al", 0.4859, 0.7476, 0.1058], ["O", 0.2446, 0.5152, 0.2212], ["O", 0.8176, 0.2844, 0.8496], ["O", 0.6133, 0.761, 0.1886], ["O", 0.4516, 0.8811, 0.0386], ["Al", 0.8668, 0.5514, 0.3476], ["O", 0.6408, 0.633, 0.6073], ["O", 0.2004, 0.6651, 0.0258], ["La", 0.7919, 0.6628, 0.1024], ["O", 0.9045, 0.4373, 0.4389], ["O", 0.9662, 0.678, 0.9866], ["O", 0.1435, 0.0668, 0.6449], ["O", 0.5843, 0.188, 0.0449], ["Al", 0.2003, 0.7339, 0.8697], ["O", 0.1215, 0.3216, 0.6022], ["O", 0.074, 0.4329, 0.0027], ["O", 0.9654, 0.1644, 0.5158], ["O", 0.9667, 0.655, 0.4056], ["La", 0.9782, 0.9476, 0.5703], ["O", 0.8916, 0.8011, 0.2153], ["O", 0.1036, 0.0524, 0.1545], ["La", 0.8745, 0.3344, 0.5983], ["O", 0.3392, 0.7304, 0.8086], ["O", 0.2975, 0.3422, 0.7939], ["O", 0.5503, 0.3662, 0.8895], ["O", 0.7008, 0.4351, 0.7272], ["O", 0.504, 0.6351, 0.0024]]}, "structure_after_r2scan": {"lattice_angstrom": [[11.537, 0.294, 0.016], [0.294, 11.456, -0.221], [0.016, -0.221, 11.773]], "sites_fractional": [["O", 0.0924, 0.7757, 0.7565], ["Al", 0.7164, 0.1723, 0.1501], ["La", 0.5438, 0.7736, 0.8287], ["O", 0.0329, 0.924, 0.363], ["Al", 0.9996, 0.7814, 0.3134], ["O", 0.6497, 0.0965, 0.2563], ["La", 0.368, 0.5056, 0.8963], ["Al", 0.5699, 0.5201, 0.6441], ["O", 0.3859, 0.0352, 0.3239], ["La", 0.1849, 0.2146, 0.0784], ["La", 0.702, 0.0704, 0.631], ["O", 0.6647, 0.876, 0.7117], ["O", 0.7248, 0.5901, 0.2864], ["O", 0.7814, 0.4687, 0.9787], ["O", 0.7248, 0.2545, 0.5191], ["La", 0.9121, 0.3637, 0.1042], ["O", 0.4968, 0.4423, 0.2662], ["O", 0.0294, 0.2178, 0.9393], ["La", 0.0463, 0.6423, 0.5998], ["O", 0.0606, 0.2905, 0.2318], ["O", 0.556, 0.211, 0.7126], ["Al", 0.2505, 0.6594, 0.1777], ["O", 0.3585, 0.2259, 0.2123], ["O", 0.3708, 0.9294, 0.5202], ["O", 0.8649, 0.1479, 0.1268], ["O", 0.3331, 0.0811, 0.0062], ["O", 0.4104, 0.9622, 0.8157], ["O", 0.714, 0.3188, 0.2024], ["O", 0.5917, 0.0275, 0.4734], ["La", 0.9867, 0.1208, 0.3066], ["La", 0.4395, 0.1903, 0.8668], ["La", 0.5978, 0.2862, 0.3871], ["O", 0.8792, 0.9965, 0.7425], ["O", 0.9356, 0.5325, 0.2133], ["O", 0.8543, 0.7443, 0.6233], ["O", 0.2908, 0.3554, 0.3683], ["La", 0.0499, 0.8799, 0.0777], ["O", 0.3841, 0.3871, 0.0654], ["Al", 0.3361, 0.9386, 0.9433], ["La", 0.089, 0.362, 0.8156], ["O", 0.6563, 0.7656, 0.4618], ["O", 0.8909, 0.926, 0.9756], ["O", 0.5539, 0.4722, 0.5015], ["La", 0.8823, 0.801, 0.8192], ["Al", 0.3594, 0.3937, 0.2212], ["O", 0.4395, 0.4886, 0.7077], ["La", 0.7125, 0.91, 0.3424], ["La", 0.5486, 0.6242, 0.367], ["Al", 0.0899, 0.581, 0.9869], ["O", 0.1558, 0.8035, 0.5261], ["La", 0.5886, 0.4229, 0.0781], ["La", 0.2379, 0.8971, 0.3693], ["O", 0.1845, 0.1381, 0.4105], ["Al", 0.701, 0.7648, 0.6042], ["O", 0.1356, 0.746, 0.2438], ["O", 0.1872, 0.5227, 0.5238], ["La", 0.3244, 0.3853, 0.5786], ["La", 0.482, 0.0486, 0.1484], ["O", 0.7392, 0.6716, 0.8753], ["O", 0.3789, 0.7279, 0.2198], ["O", 0.158, 0.5713, 0.847], ["O", 0.2012, 0.8767, 0.9301], ["La", 0.2686, 0.8888, 0.6777], ["Al", 0.6449, 0.3161, 0.7764], ["O", 0.821, 0.9818, 0.4804], ["O", 0.4111, 0.1972, 0.4773], ["Al", 0.4458, 0.0424, 0.4655], ["O", 0.9184, 0.4913, 0.7598], ["La", 0.8656, 0.113, 0.909], ["Al", 0.7861, 0.5233, 0.8369], ["La", 0.1097, 0.4593, 0.3465], ["Al", 0.3131, 0.1958, 0.355], ["Al", 0.1234, 0.1687, 0.5496], ["Al", 0.4863, 0.7485, 0.1129], ["O", 0.2534, 0.5171, 0.2214], ["O", 0.7816, 0.2409, 0.7729], ["O", 0.6105, 0.7958, 0.1839], ["O", 0.4418, 0.8669, 0.0282], ["Al", 0.8634, 0.5659, 0.3457], ["O", 0.5995, 0.6662, 0.6565], ["O", 0.2122, 0.6643, 0.0318], ["La", 0.7919, 0.6757, 0.0997], ["O", 0.906, 0.4596, 0.444], ["O", 0.9747, 0.6858, 0.9925], ["O", 0.1527, 0.0496, 0.6343], ["O", 0.6189, 0.1549, 0.0345], ["Al", 0.1985, 0.7281, 0.8624], ["O", 0.1353, 0.3053, 0.618], ["O", 0.081, 0.4354, 0.0149], ["O", 0.9757, 0.1648, 0.5134], ["O", 0.9588, 0.674, 0.4025], ["La", 0.9834, 0.9437, 0.5747], ["O", 0.8892, 0.8116, 0.2143], ["O", 0.1221, 0.0462, 0.1655], ["La", 0.8743, 0.3405, 0.5934], ["O", 0.3442, 0.7184, 0.8138], ["O", 0.289, 0.3241, 0.8273], ["O", 0.5534, 0.3594, 0.8918], ["O", 0.6866, 0.4552, 0.7282], ["O", 0.5183, 0.6252, 0.0219]]}, "run_times": ["r²SCAN and HSE06 on the channel in our DFT code, 2 runs (3 to 12 atoms): 8 to 30 s each on 16 vCPUs (AMD EPYC, Intel Xeon).", "melt, quench and vibrations of the glass with PET-MAD, 6 runs (100 atoms): 806 to 864 s each on 4 vCPUs (Intel Xeon).", "r²SCAN relaxation of the glass in our DFT code, 6 runs (100 atoms): 93 to 363 s each on 16 vCPUs (AMD EPYC, Intel Xeon).", "levels of the glass in our DFT code, once with HSE06 and twice with dielectric-dependent PBE0, 6 runs (100 atoms): 216 to 385 s each on 16 vCPUs (AMD EPYC).", "melt and quench of the film with PET-MAD, 16 runs (122 atoms): 1,519 to 2,433 s each on 4 vCPUs (AMD EPYC).", "relaxation of the sheet on the film with PET-MAD and D3, 16 runs (158 atoms): 473 to 673 s each on 4 vCPUs (AMD EPYC).", "r²SCAN+rVV10 relaxation of the stack in our DFT code, 16 runs (158 atoms): 81 to 330 s each on 16 vCPUs (AMD EPYC, Intel Xeon)."]}